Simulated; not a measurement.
{"formula": "Ag4Au4Ge", "space_group": "I4/mmm", "property": "optical response and colour of a metal", "method": {"name": "r²SCAN", "program": "dft", "known_error": "In our tests on 21 metals, its reflectance near 633 nm missed the measured one by 4 percentage points in the median, but by 19 to 28 in copper, TiN and AuAl₂, and in an earlier test by 38 in VN."}, "notes": ["The spectrum is that of independent particles, without local fields or spin–orbit coupling. The free electrons' damping isn't calculated, but taken as 0.1 eV. The transitions between bands are smeared by 0.1 eV, and their lifetimes, which would smooth peaks and dips, are left out.", "A reflectance is a flat surface's at normal incidence, and the colour is that of its mirror reflection in daylight. They and ε are means over polarisations. The film is free-standing and has that mean ε, and the sunlight is AM1.5G. The sphere is far smaller than the wavelength, and a value for a range is a mean over photon energy.", "r²SCAN puts the filled d bands of Ag and Au too high, so any transitions from them begin too low, in a true metal by some tenths of an eV.", "The lowest plasmon is taken as the first energy at which ε₁ rises through zero with an ε₂ under 2, or under 5 if that zero is sharp."], "values": {"unscreened_plasma_energy_of_free_electrons_eV": 5.99, "least_unscreened_plasma_energy_over_polarisations_eV": 5.93, "polarisation_of_plasmon_and_onset": "none, as they are those of the mean ε", "lowest_plasmon_eV": null, "interband_onset_eV": null, "reflectance_percent": {"450 nm": 59, "550 nm": 73, "633 nm": 80, "650 nm": 81}, "permittivity_at_633_nm": {"ε1": -19, "ε2": 11}, "interband_ε2": {"0.5 eV": 92, "0.75 eV": 62, "1 eV": 46, "1.25 eV": 35, "1.5 eV": 25, "2 eV": 10, "3 eV": 6.9, "5 eV": 4.5}, "plasmonic_quality_−ε1/ε2_at_633_nm": 1.6, "colour_CIELAB": {"L*": 89, "a*": 2, "b*": 12, "C*": 12}, "sunlight_absorbed_by_an_opaque_piece_percent": 24, "daylight_through_a_10_nm_film_percent": 35, "width_of_hyperbolic_range_eV": 0.0, "absorption_of_a_small_sphere_in_water_um2_per_um3": {"400 to 700 nm": 24, "700 to 1350 nm": 2.6}, "mean_interband_ε2_from_800_to_2500_nm": 48}, "structure": {"cell": {"a": 8.637, "c": 4.206}, "sites": [["Ag", "8h", 0.3337, 0.3337, 0], ["Au", "8i", 0.3302, 0, 0], ["Ge", "2a", 0, 0, 0]], "relaxed_in": "r²SCAN", "starting_structure": "a calculated one from the Alexandria database"}, "ground_state": {"method": "r²SCAN", "program": "dft", "energy_above_hull_meV_per_atom": 87, "magnetic_order": "none"}, "notes_on_the_results": {"notes": ["The free electrons' plasma energy is 5.99 eV (5.9 across c and 6.1 along c). The mean ε₁ first rises through zero at 7.88 eV, but with an ε₂ of 2.8 that is too damped to count as a plasmon. With such a loss a zero counts only if its width is under a fifth of its energy, and this one's width is more than that energy. The mean ε has no plasmon up to 23 eV.", "The mean ε₂ of the transitions between bands is already over 1 at 0.3 eV, the lowest energy that is looked at, so no onset is given.", "The absorption of a small sphere of it in water has no strong, clear peak between 0.5 and 5 eV, but rises to 89 μm² per μm³ by 5 eV. The sphere's plasmon needs ε₁ near −3.5 and a small ε₂.", "From 7.86 eV to 7.97 eV, ε₁ is negative for one polarisation and positive for another. But to count as hyperbolic it has to be larger in size than ε₂ in both, and no such range is 0.05 eV wide. Within that stretch it comes nearest at 7.87 eV, where ε is −0.02 + 2.8i across c and 0.02 + 2.9i along c."]}, "run_times": {"this_property": ["r²SCAN single point with independent-particle optics (9 atoms, 360 k-points, 132 bands, k·p interpolation between the k-points): 1.8 min on 4 vCPUs (Intel Xeon)."]}}